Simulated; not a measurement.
{"step": "CH3CHCH* → CH3CCH* + H*", "face": "γ-TiAl(110)", "about": "Part of a network of reactions for the thermal atomic layer deposition of TiAl on itself. The slab was cut from the crystal at rev-vdW-DF2's lattice (a = 2.808, c = 4.064 Å), and is 8.4 Å thick, with its lowest 57% of atoms held and Al outermost. Its indices are those of the usual four-atom cell, whose a is √2 times that one. In rev-vdW-DF2 it had the lowest surface energy, by only 1 to 3%, of 8 endings of 5 low-index faces that aren't polar, each in its smallest cell, at chemical potentials midway between those of the film's equilibria with its two neighbouring solids. In rev-vdW-DF2's tests of this slab with Cl, CO and an adatom, a finer k-mesh than the energies' moved an energy of adsorption by up to 0.02 eV (1.3%), a wider cell (where the site was the same) by 0.02 eV (1.4%), and more held layers by 0.09 eV (6.0%), where the percentages are of those energies' mean size. The film is taken to be this form of the crystal, though it may grow in another, or be amorphous. The clean slab has no moment in rev-vdW-DF2, but r²SCAN+rVV10 has a magnetic state that is 5 meV an atom lower, which isn't used.", "method": "Plane-wave PAW DFT in our DFT code. rev-vdW-DF2 made the structures and vibrations, from starts that learned potentials proposed, and r²SCAN+rVV10, optB88-vdW and RPBE are single points on those structures. optB88-vdW is close kin to rev-vdW-DF2, so their agreement shows little, and RPBE has no dispersion, so it binds large fragments too weakly. A star marks what is adsorbed. Each fragment is alone in its cell on a clean face, where a film that grows is crowded and rough. Energies are electronic, with no zero-point energy unless they say so. The slab is Al48Ti36, with its lowest 48 atoms held, in a cell of 1.37 nm² by 25 Å, with a dipole correction. Its k-mesh is 2×2 shifted for structures and 3×3 for energies, which are extrapolated from a Gaussian smearing of 0.2 eV. Each energy had a search for lower electronic states. rev-vdW-DF2's also tested for a magnet, and the other methods have spin only where it found one. Wavenumbers are with the slab held still, so by the reduced mass the stretch of a bond to one of its atoms is too low, by up to about half where that atom is much the lighter. Reactants and products are each at their lowest found, and apart, from runs that aren't among those timed here. Atoms count as bonded within 1.22 times the sum of their covalent radii plus 0.1 Å, and hollows of different stacking aren't told apart.", "search": "The learned potential PET-MAD began 18 scans and 40 guesses with the bonds half made, and refined the lowest, which it also tried at 24 other places. Another learned potential climbed from 32 copies of the lowest tops. DFT tried 2 of the lowest paths, and a lower one may exist. Moves between sites and conformers are taken to be faster than the step. One calculator jumped between all these structures, which is the likely cause of any warning on its trajectory's energy.", "known_errors": ["Against 15 barriers of small molecules on Ru, Rh, Ir and NiAl, derived from measurements (three are those of functionals that match molecular beams, one of them RPBE), the mean absolute error was 0.41 eV (46% of the mean size) in rev-vdW-DF2, 0.50 (55%) in r²SCAN+rVV10, 0.35 (39%) in optB88-vdW and 0.16 (18%) in RPBE. On average rev-vdW-DF2 put the 7 from the gas 0.56 eV (77%) too low, the 5 splittings on the surface 0.29 eV (31%) too low and the 3 recombinations 0.28 eV (22%) too high. In rev-vdW-DF2, 29 differences between them of over 0.2 eV (0.87 on average) were 58% off, and 86% had the right sign. So rev-vdW-DF2 missed our pass mark (0.2 eV and 25%, with differences under 50% off and 85% right in sign). RPBE met it. Trends between faces are barely tested. No measured case had a halogen, a precursor or a large ligand, or was on Mo or a silicide.", "A random 162 steps were searched again on PET-MAD alone, about three times as hard and from another seed. In rev-vdW-DF2 its top was over 0.1 eV lower (about 14% of a typical barrier) in 24, and that much higher in 11. Only 10 of the lower ones were converged saddles that lead to the products, and those were at most 0.5 eV lower.", "As a test of the program alone, VASP made r²SCAN+rVV10 single points on the same structures for 1099 steps of smaller fragments without spin. Its barriers differed from our DFT code's by a mean 0.004 eV (0.6% of their mean size), and by at most 0.03."], "outcome": "The top is a saddle that was converged on DFT's forces, with a negative curvature along its mode. DFT relaxations from its two sides gave the structures before and after it. Those could stop at 0.05 eV/Å, so either may be a shelf and no true minimum. The saddle's mode hardly changes the reacting C–H distance, so it's mainly another motion, such as a turn, a slide or an approach to the slab.", "top_above_the_reactants_eV": {"rev-vdW-DF2": 0.52, "r²SCAN+rVV10": 0.52, "optB88-vdW": 0.56, "RPBE": 0.68, "range": "0.16 eV, 28% of their mean size (0.04 eV without RPBE)"}, "reaction_energy_eV": {"rev-vdW-DF2": -0.63, "r²SCAN+rVV10": -0.7, "optB88-vdW": -0.62, "RPBE": -0.4, "range": "0.30 eV, 51% of their mean size (0.08 eV without RPBE)", "signs": "agree"}, "rates": {"about": "By transition-state theory, at kT/h over the highest in free energy of the top and the two sides, with no tunnelling, diffusion or count of equivalent paths. Where two fragments meet, a constant is per site, and is to be multiplied by both coverages. The adsorbate's atoms vibrate harmonically on a rigid slab, with imaginary modes and those under 50 cm⁻¹ raised to that, which understates the entropy of what is loosely bound.", "°C": [200, 300, 400], "forward": {"rev-vdW-DF2_zero_point_change_to_the_top_eV": -0.07, "rev-vdW-DF2_prefactor_over_the_top_at_300_°C_per_s": "4.3e+12", "log10_rate_constant_per_s": {"rev-vdW-DF2": [7.9, 8.7, 9.4], "r²SCAN+rVV10": [7.8, 8.7, 9.3], "optB88-vdW": [7.4, 8.3, 9.0], "RPBE": [6.1, 7.3, 8.1], "range": [1.8, 1.4, 1.3], "range_without_RPBE": [0.5, 0.4, 0.4]}}, "backward": {"rev-vdW-DF2_zero_point_change_to_the_top_eV": 0.04, "rev-vdW-DF2_prefactor_over_the_top_at_300_°C_per_s": "6.7e+12", "log10_rate_constant_per_s": {"rev-vdW-DF2": [0.1, 2.3, 3.9], "r²SCAN+rVV10": [-0.6, 1.7, 3.4], "optB88-vdW": [-0.3, 2.0, 3.6], "RPBE": [0.8, 2.9, 4.4], "range": [1.4, 1.2, 1.0], "range_without_RPBE": [0.7, 0.6, 0.5]}}}, "in_rev-vdW-DF2": {"apart": {"CH3CHCH*": "C to 2 Al and 2 Ti; H to 1 Ti; C to 1 Al", "CH3CCH*": "C to 2 Al and 2 Ti; C to 2 Al and 1 Ti", "H*": "H to 1 Al and 2 Ti"}, "along_the_path": {"before": {"eV_against_the_top_on_the_structures_mesh": -0.13, "parting_C3–H4_Å": 1.16, "bonded": "C to 1 Al and 2 Ti; H to 1 Ti (×2); C to 1 Al and 1 Ti"}, "top": {"eV_against_the_top_on_the_structures_mesh": 0.0, "parting_C3–H4_Å": 1.19, "bonded": "C to 2 Al and 2 Ti; C to 2 Al and 1 Ti; H to 1 Ti"}, "after": {"eV_against_the_top_on_the_structures_mesh": -1.06, "parting_C3–H4_Å": 2.46, "bonded": "C to 2 Al and 2 Ti; C to 2 Al and 1 Ti; H to 1 Al and 2 Ti"}}, "at_the_top": {"bonds_to_the_slab_Å": {"C1–Ti(s)": [2.19, 2.2], "C1–Al(s)": [2.25, 2.3], "C3–Al(s)": [2.11, 2.51], "C3–Ti(s)": [2.46], "H4–Ti(s)": [2.0]}, "own_bonds_Å": {"C1–H2": 1.1, "C1–C3": 1.48, "C3–H4": 1.19, "C3–C5": 1.52, "C5–H6": 1.1, "C5–H7": 1.11, "C5–H8": 1.1}, "bader_charge_e": -2.0, "bader_charges_e": {"C1": -1.22, "H2": 0.05, "C3": -0.74, "H4": -0.14, "C5": 0.04, "H6": 0.01, "H7": -0.0, "H8": 0.0}, "work_function_eV": {"clean": 4.29, "with_it": 3.95}, "d_band_centre_of_the_bonded_atoms_when_clean_eV": 1.13, "largest_move_of_a_slab_atom_Å": 0.29, "wavenumbers_cm-1": "65i 118 191 222 250 314 335 398 599 811 912 947 1034 1104 1130 1349 1413 1427 1432 1831 2885 2917 2973 3006", "structure_Å": "C1 0.00 0.00 0.45; H2 0.13 0.85 1.14; C3 -0.70 -1.14 1.08; H4 -0.28 -2.16 0.61; C5 -0.51 -1.40 2.57; H6 -0.85 -0.53 3.15; H7 0.56 -1.56 2.80; H8 -1.07 -2.28 2.91; Ti(s) 0.16 -1.43 -1.20; Ti(s) 0.04 1.32 -1.30; Al(s) 2.26 -0.06 0.07; Al(s) -2.23 -0.04 0.14; Al(s) -2.15 -2.86 -0.06"}}, "run_times": ["a search for a fragment's poses with the learned potential PET-MAD (92 atoms): 725 s on 16 vCPUs (Intel Xeon).", "a search for a step's saddles with the learned potential PET-MAD (92 atoms): 552 s on 16 vCPUs (AMD EPYC).", "rev-vdW-DF2 search for a saddle and its ends in our DFT code, with the learned potential PET-MAD choosing the steps (92 atoms): 1,635 s on 16 vCPUs (Intel Xeon).", "rev-vdW-DF2 relaxation of a slab in our DFT code (84 atoms): 24 s on 16 vCPUs (AMD EPYC).", "rev-vdW-DF2 single point on a slab in our DFT code, with a search for lower electronic states, 3 runs (84 to 92 atoms): 22 to 260 s each on 16 vCPUs (AMD EPYC).", "r²SCAN+rVV10 single point on a slab in our DFT code, with a search for lower electronic states, 2 runs (84 to 92 atoms): 85 to 208 s each on 16 vCPUs (AMD EPYC, Intel Xeon).", "optB88-vdW single point on a slab in our DFT code, with a search for lower electronic states, 2 runs (84 to 92 atoms): 35 to 57 s each on 16 vCPUs (AMD EPYC).", "RPBE single point on a slab in our DFT code, with a search for lower electronic states, 2 runs (84 to 92 atoms): 26 to 346 s each on 16 vCPUs (AMD EPYC, Intel Xeon).", "searches for saddles and their ends with a learned potential, and not DFT (92 atoms): 15 s on one shared H100.", "rev-vdW-DF2 force constants of an adsorbate by finite differences in our DFT code, 2 runs (92 atoms): 365 to 394 s each on 16 vCPUs (AMD EPYC)."]}